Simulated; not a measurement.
{"film": "amorphous Ga₂O₃", "defect": "an added H₂ molecule", "series": "H₂ molecules in amorphous Ga₂O₃, from site to site", "method": "Plane-wave PAW DFT in our DFT code, at the one k-point (¼, ¼, ¼) and at the film's own fixed lattice. r²SCAN found the structures, with the middle of a smooth cutoff at 330 eV in the searches and then at 540 eV. HSE06, DD-PBE0 and HISS are single points at those structures, at 510 eV. DD-PBE0 has 1/ε∞ = 0.307 of exact exchange, by the film's calculated ε∞, and HISS is a double range-separated hybrid. An even number of electrons was relaxed without spin, and then tested for a lower magnetic state in r²SCAN, but in the hybrids only at saddles with a narrow gap. \"HSE06, relaxed\" is no single point, but has each structure converged again in HSE06. At each charge DFT relaxed starting structures about the site, and for a full shell that stayed there a learned potential proposed more. The lowest form at the site was taken, which needn't be the lowest in the cell. Where hops were searched, it then settled, step by step, into any lower minimum that it reaches with its electrons kept, either over less than 0.2 eV or, if that minimum is no hop away, by a way no higher than its lowest hop. Values are for the settled form unless they say otherwise. Only intact H₂ was searched, and a split pair may lie lower. Its turning is treated as a harmonic vibration, which is crude in a wide void. A formation energy has the Fermi level at the conduction edge, counts O from ½O₂ and H from ½H₂ at rest, and has Kumagai and Oba's correction for a charge's images. A level (q/q′) is the Fermi level at which those charges tie. Levels are counted from the same method's conduction edge in the perfect cell, with its atoms at rest, so a negative one is in the gap and a positive one in the band. That edge is at Γ, from a 2×2×2 mesh. Electrons that spread over more than a quarter of the atoms are the band's, and give no value. Atoms' shares and charges, lengths and harmonic wavenumbers are r²SCAN's. A free energy adds the ideal gas and three modes for each atom that comes or goes, and no other change in the film's vibrations or edges. To see whether the glass itself had relaxed, each full shell's form was undone, with any missing O put back in the best of up to 25 holes. A form one hop away wasn't, and may include such a gain. It's the end of one of the lowest few hops, and others may end lower. In, Ga and Zn count as bonded to O within 2.65, 2.35 and 2.5 Å, and to H within 2.45, 2.2 and 2.25. A bond to O is broken or made if it passes that by 0.15 Å on both sides. Coordinates are in Å from the O, the vacant site, the H or the middle of two H.", "film's_making": "The film is modelled by 8 cubic, periodic and stoichiometric cells of 180 atoms, with no surface and no hydrogen of their own. A learned potential cooled each from a melt, at 10 K/ps from 1,900 to 700 K, at no pressure. r²SCAN relaxed the cells to zero pressure, though a cube keeps a shear stress of about 1 GPa, and aged them: it put a vacancy (neutral, and +2) or a proton at each O, or a hydride beside each metal atom, relaxed, undid that and relaxed again, and kept any form that was over 0.04 eV lower with no O–O or metal–metal bond. A wider search can still find lower ones. A sputtered or ALD film isn't made so, and its structure may differ.", "known_errors": "At 34 sites r²SCAN's search was repeated with twice the effort and another seed. Of their 60 forms, 49 kept their energy within 0.05 eV. Seven came out lower, by up to 0.4 eV (about 30% of r²SCAN's gap), and four higher, by up to 0.75. Forms in five compositions were relaxed again in cells eight times as large, in r²SCAN at the lower cutoff and with no new search. Some bare vacancies then gave their electrons to the band, and fell by 0.4 to 1.5 eV (30% of r²SCAN's gap or more), so the small cell can hold forms that a film wouldn't. They were all three neutral ones whose filled level lay within 0.3 eV of the conduction edge, three of 13 from there to 0.7, and seven of nine at +1 within 0.6, but none of 13 deeper forms. With electrons kept at the defect, 39 levels moved by 0.05 eV (root mean square; 4% of that gap), and 81 formation energies by 0.06, but 20 others, in which more than five atoms move over 0.5 Å, by 0.18 (15%). At the same structures, 16 r²SCAN levels differed in VASP by 0.04 eV, and 40 formation energies by 0.07 (root mean squares; 3 and 5% of the gap). From each method's conduction edge, 29 levels lay on average 0.57 eV higher in r²SCAN than in the RPA with G₀W₀'s edge, and 0.40 higher in HSE06 (19 and 14% of G₀W₀'s gap). DD-PBE0's and HISS's differed from the RPA's by 2 and 5% of it (root mean squares), though their gaps are 17% wider.", "lab_check": "We found no measured energy of H₂ in such a film, so that is unchecked. In crystalline ZnO, r²SCAN's harmonic H–H stretch was 1.4% under the one that measured lines imply.", "cell": {"atoms": "Ga72 O108", "side_Å": 12.74, "film's_density_g/cm³": 5.26}, "site": "cell 3, site 82, an O that was chosen beside its cell's widest void", "cell's_gap_eV": {"r²SCAN": 2.41, "HSE06": 3.58, "DD-PBE0": 4.88, "HISS": 4.64, "HSE06, relaxed": 3.61}, "charges": [{"charge": "0", "starting_structures": "33, of which 10 went to another place or bonding", "hydrogen_is": "H₂", "hydrogen": [{"nearest_O_Å": 2.196, "other_H_Å": 0.742, "Bader_charge_e": 0.0}, {"nearest_O_Å": 2.215, "other_H_Å": 0.742, "Bader_charge_e": -0.02}], "from_the_chosen_site_Å": 2.36, "film's_change": {"furthest_move": "O by 0.29 Å"}, "atoms_within_3.5_Å_xyz": "H 0.31 -0.04 -0.20; H -0.31 0.04 0.20; O 1.92 -1.54 -0.15; O -0.87 0.82 2.20; O -1.64 -1.44 -1.30; O -1.09 1.85 -1.53; Ga -1.78 0.26 -2.10; Ga 0.51 2.10 1.74; O 1.59 2.31 0.27; O 1.63 0.51 2.33; O -0.06 -0.26 -2.94; Ga 0.59 2.62 -1.27; Ga 0.23 -0.56 2.92; Ga 2.71 -0.46 1.24; O 0.12 -2.24 2.06; Ga 0.74 -3.00 0.15; Ga -0.32 -2.06 -2.57; O 2.01 1.68 -2.10; Ga -2.25 2.64 -0.30; O -0.69 3.38 0.50", "H's_wavenumbers_cm⁻¹": [4372, 596, 565, 512, 456, 369], "formation_energy_eV": {"r²SCAN": 0.38, "HSE06": 0.48, "DD-PBE0": 0.45, "HISS": 0.4, "HSE06, relaxed": 0.48}, "to_add_for_a_free_energy_eV": {"for its H, against 0.05 bar of H₂": {"100 °C": 0.64, "250 °C": 0.86, "400 °C": 1.07}}}], "note_on_the_runs": "A run of rough relaxations has up to four, with the time of all and the steps of the longest.", "run_times": ["rough r²SCAN relaxations of a search, in our DFT code, 11 runs (180 to 182 atoms): 42 to 776 s each on 8 vCPUs (AMD EPYC).", "relaxations with a learned potential, and not DFT (182 atoms): 8 s on one shared H100.", "r²SCAN relaxation and single point, in our DFT code, 2 runs (180 to 182 atoms): 216 to 239 s each on 8 vCPUs (AMD EPYC).", "single points in HSE06, DD-PBE0, HISS, with the search for lower states, in our DFT code, 2 runs (180 to 182 atoms): 44 to 79 s each on one H200.", "HSE06 relaxation and single point, in our DFT code, 2 runs (180 to 182 atoms): 22 to 32 s each on one H200.", "r²SCAN force constants by finite differences, in our DFT code (182 atoms): 481 s on 8 vCPUs (AMD EPYC).", "the molecule H₂ in each method, in our DFT code (2 atoms): 47 s on one H200.", "single points in r²SCAN, HSE06, DD-PBE0, HISS, with the search for lower states, in our DFT code (180 atoms): 117 s on one H200.", "single points in HSE06, with the search for lower states, in our DFT code (180 atoms): 40 s on one H200."]}